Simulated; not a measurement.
{"step": "cyclo[CCH2CHCHCHCHCHCH]* → cyclo[CCHCHCHCHCHCHCH]* + H*", "face": "θ-CuAl₂(001)", "about": "Part of a network of reactions for the thermal atomic layer deposition of CuAl2 on itself. The slab was cut from the crystal at rev-vdW-DF2's lattice (a = 6.044, c = 4.870 Å), and is 7.1 Å thick, with its lowest 55% of atoms held and Al outermost. In rev-vdW-DF2 it had the lowest surface energy of 29 endings of 9 low-index faces that aren't polar, each in its smallest cell, at chemical potentials midway between those of the film's equilibria with its two neighbouring solids. In rev-vdW-DF2's tests of this slab with Cl, CO and an adatom, a finer k-mesh than the energies' moved an energy of adsorption by up to 0.07 eV (5.8%), a wider cell (where the site was the same) by 0.02 eV (1.8%), and more held layers by 0.10 eV (8.0%), where the percentages are of those energies' mean size. The film is taken to be this form of the crystal, though it may grow in another, or be amorphous.", "method": "Plane-wave PAW DFT in our DFT code. rev-vdW-DF2 made the structures and vibrations, from starts that learned potentials proposed, and r²SCAN+rVV10, optB88-vdW and RPBE are single points on those structures. optB88-vdW is close kin to rev-vdW-DF2, so their agreement shows little, and RPBE has no dispersion, so it binds large fragments too weakly. A star marks what is adsorbed. Each fragment is alone in its cell on a clean face, where a film that grows is crowded and rough. Energies are electronic, with no zero-point energy unless they say so. The slab is Al64Cu24, with its lowest 48 atoms held, in a cell of 1.46 nm² by 25 Å, with a dipole correction. Its k-mesh is 3×3 for structures and 3×3 for energies, which are extrapolated from a Gaussian smearing of 0.2 eV. Each energy had a search for lower electronic states. rev-vdW-DF2's also tested for a magnet, and the other methods have spin only where it found one. Wavenumbers are with the slab held still, so by the reduced mass the stretch of a bond to one of its atoms is too low, by up to about half where that atom is much the lighter. Reactants and products are each at their lowest found, and apart, from runs that aren't among those timed here. Atoms count as bonded within 1.22 times the sum of their covalent radii plus 0.1 Å, and hollows of different stacking aren't told apart.", "search": "The learned potential PET-MAD began 18 scans and 40 guesses with the bonds half made, and refined the lowest, which it also tried at 24 other places. Another learned potential climbed from 32 copies of the lowest tops. DFT tried 2 of the lowest paths, and a lower one may exist. Moves between sites and conformers are taken to be faster than the step. One calculator jumped between all these structures, which is the likely cause of any warning on its trajectory's energy.", "known_errors": ["Against 15 barriers of small molecules on Ru, Rh, Ir and NiAl, derived from measurements (three are those of functionals that match molecular beams, one of them RPBE), the mean absolute error was 0.41 eV (46% of the mean size) in rev-vdW-DF2, 0.50 (55%) in r²SCAN+rVV10, 0.35 (39%) in optB88-vdW and 0.16 (18%) in RPBE. On average rev-vdW-DF2 put the 7 from the gas 0.56 eV (77%) too low, the 5 splittings on the surface 0.29 eV (31%) too low and the 3 recombinations 0.28 eV (22%) too high. In rev-vdW-DF2, 29 differences between them of over 0.2 eV (0.87 on average) were 58% off, and 86% had the right sign. So rev-vdW-DF2 missed our pass mark (0.2 eV and 25%, with differences under 50% off and 85% right in sign). RPBE met it. Trends between faces are barely tested. No measured case had a halogen, a precursor or a large ligand, or was on Mo or a silicide.", "A random 162 steps were searched again on PET-MAD alone, about three times as hard and from another seed. In rev-vdW-DF2 its top was over 0.1 eV lower (about 14% of a typical barrier) in 24, and that much higher in 11. Only 10 of the lower ones were converged saddles that lead to the products, and those were at most 0.5 eV lower.", "As a test of the program alone, VASP made r²SCAN+rVV10 single points on the same structures for 1099 steps of smaller fragments without spin. Its barriers differed from our DFT code's by a mean 0.004 eV (0.6% of their mean size), and by at most 0.03."], "outcome": "The top is a saddle that was converged on DFT's forces, with a negative curvature along its mode. DFT relaxations from its two sides gave the structures before and after it. Those could stop at 0.05 eV/Å, so either may be a shelf and no true minimum.", "top_above_the_reactants_eV": {"rev-vdW-DF2": 1.15, "r²SCAN+rVV10": 1.18, "optB88-vdW": 1.14, "RPBE": 1.04, "range": "0.14 eV, 12% of their mean size (0.04 eV without RPBE)"}, "reaction_energy_eV": {"rev-vdW-DF2": 0.34, "r²SCAN+rVV10": 0.35, "optB88-vdW": 0.31, "RPBE": 0.21, "range": "0.14 eV, 46% of their mean size (0.04 eV without RPBE)", "signs": "agree"}, "rates": {"about": "By transition-state theory, at kT/h over the highest in free energy of the top and the two sides, with no tunnelling, diffusion or count of equivalent paths. Where two fragments meet, a constant is per site, and is to be multiplied by both coverages. The adsorbate's atoms vibrate harmonically on a rigid slab, with imaginary modes and those under 50 cm⁻¹ raised to that, which understates the entropy of what is loosely bound.", "°C": [200, 300, 400], "forward": {"rev-vdW-DF2_zero_point_change_to_the_top_eV": -0.18, "rev-vdW-DF2_prefactor_over_the_top_at_300_°C_per_s": "3.1e+13", "log10_rate_constant_per_s": {"rev-vdW-DF2": [3.1, 5.0, 6.3], "r²SCAN+rVV10": [2.8, 4.7, 6.1], "optB88-vdW": [3.2, 5.1, 6.5], "RPBE": [4.3, 6.0, 7.2], "range": [1.5, 1.3, 1.1], "range_without_RPBE": [0.4, 0.4, 0.4]}}, "backward": {"rev-vdW-DF2_zero_point_change_to_the_top_eV": -0.07, "rev-vdW-DF2_prefactor_over_the_top_at_300_°C_per_s": "7.9e+12", "log10_rate_constant_per_s": {"rev-vdW-DF2": [4.9, 6.4, 7.4], "r²SCAN+rVV10": [4.7, 6.2, 7.2], "optB88-vdW": [4.8, 6.2, 7.3], "RPBE": [4.8, 6.2, 7.2], "range": [0.2, 0.2, 0.2], "range_without_RPBE": [0.2, 0.2, 0.2]}}}, "in_rev-vdW-DF2": {"apart": {"cyclo[CCH2CHCHCHCHCHCH]*": "C to 2 Al; C to 1 Al (×2)", "cyclo[CCHCHCHCHCHCHCH]*": "C to 3 Al; C to 1 Al (×3)", "H*": "H to 1 Al"}, "along_the_path": {"before": {"eV_against_the_top_on_the_structures_mesh": -0.77, "parting_C14–H16_Å": 1.11, "bonded": "C to 2 Al; C to 1 Al"}, "top": {"eV_against_the_top_on_the_structures_mesh": 0.0, "parting_C14–H16_Å": 1.65, "bonded": "C to 2 Al; C to 1 Al; H to 1 Al"}, "after": {"eV_against_the_top_on_the_structures_mesh": -0.17, "parting_C14–H16_Å": 2.44, "bonded": "C to 2 Al; C to 1 Al; H to 1 Al"}}, "at_the_top": {"bonds_to_the_slab_Å": {"C1–Al(s)": [2.04, 2.04], "C2–Al(s)": [2.12], "H16–Al(s)": [1.69]}, "own_bonds_Å": {"C1–C2": 1.52, "C2–C4": 1.45, "C4–C6": 1.38, "C6–C8": 1.44, "C8–C10": 1.39, "C10–C12": 1.41, "C1–C14": 1.5, "C12–C14": 1.39}, "bader_charge_e": -2.38, "bader_charges_e": {"C1": -1.2, "C2": -0.47, "C4": -0.06, "C6": -0.05, "C8": -0.09, "C10": -0.05, "C12": -0.02, "C14": -0.01}, "work_function_eV": {"clean": 4.06, "with_it": 4.05}, "largest_move_of_a_slab_atom_Å": 0.41, "wavenumbers_cm-1": "633i 59 79 107 127 186 239 307 334 354 415 453 471 563 629 644 698 709 750 785 796 827 853 885 908 934 944 948 1069 1102 1192 1224 1254 1259 1302 1346 1400 1442 1473 1517 1535 2888 2973 2993 3001 3017 3030 3034", "structure_Å": "C1 0.00 0.00 1.52; C2 -1.08 0.96 1.99; H3 -2.00 0.47 2.36; C4 -0.77 2.16 2.73; H5 -1.65 2.74 3.03; C6 0.43 2.80 2.95; H7 0.35 3.85 3.26; C8 1.79 2.33 2.95; H9 2.52 3.15 2.99; C10 2.35 1.09 3.25; H11 3.40 1.14 3.55; C12 1.75 -0.18 3.38; H13 2.26 -0.87 4.07; C14 0.74 -0.73 2.60; H15 0.27 -1.65 2.99; H16 1.60 -1.76 1.64; Al(s) -0.78 -1.16 0.04; Al(s) 1.27 0.95 0.24; Al(s) -1.87 1.82 0.23; Al(s) 2.21 -2.30 0.15"}}, "run_times": ["a search for a fragment's poses with the learned potential PET-MAD (104 atoms): 939 s on 16 vCPUs (Intel Xeon).", "a search for a step's saddles with the learned potential PET-MAD (104 atoms): 899 s on 16 vCPUs (Intel Xeon).", "rev-vdW-DF2 search for a saddle and its ends in our DFT code, with the learned potential PET-MAD choosing the steps (104 atoms): 3,205 s on 16 vCPUs (Intel Xeon).", "rev-vdW-DF2 relaxation of a slab in our DFT code (88 atoms): 45 s on 16 vCPUs (AMD EPYC).", "rev-vdW-DF2 single point on a slab in our DFT code, with a search for lower electronic states, 3 runs (88 to 104 atoms): 29 to 284 s each on 16 vCPUs (AMD EPYC).", "r²SCAN+rVV10 single point on a slab in our DFT code, with a search for lower electronic states, 2 runs (88 to 104 atoms): 112 to 137 s each on 16 vCPUs (AMD EPYC).", "optB88-vdW single point on a slab in our DFT code, with a search for lower electronic states, 2 runs (88 to 104 atoms): 32 to 62 s each on 16 vCPUs (AMD EPYC).", "RPBE single point on a slab in our DFT code, with a search for lower electronic states, 2 runs (88 to 104 atoms): 31 to 34 s each on 16 vCPUs (AMD EPYC).", "searches for saddles and their ends with a learned potential, and not DFT (104 atoms): 29 s on one shared H100.", "rev-vdW-DF2 force constants of an adsorbate by finite differences in our DFT code, 3 runs (104 atoms): 965 to 3,115 s each on 16 vCPUs (AMD EPYC, Intel Xeon)."]}